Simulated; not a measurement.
{"formula": "MnTiTe4", "space_group": "P-3m1", "property": "band gap", "method": {"name": "HSE06, without phonons or spin–orbit coupling", "program": "dft", "known_error": "In our tests HSE06 left no gap in two magnets that are measured to have one of about 1 eV or more."}, "notes": ["The calculation keeps the crystal's symmetry, so it could miss a gap that needs orbitals or charges to order, or atoms to pair.", "The remaining notes are on the crystal's structure and ground state.", "r²SCAN+rVV10 can give a metal moments that are too large, or that the real one lacks, and can choose the wrong order."], "structure": {"cell": {"a": 3.837, "c": 12.757}, "sites": [["Mn", "1a", 0, 0, 0], ["Ti", "1b", 0, 0, 0.5], ["Te", "2d", "1/3", "2/3", 0.1196], ["Te", "2d", "1/3", "2/3", 0.6309]], "relaxed_in": "r²SCAN+rVV10", "starting_structure": "a guess, made by putting other elements into another crystal's structure, and relaxing or resizing it with learned potentials"}, "values": {"band_gap_eV": 0.0}, "ground_state": {"method": "r²SCAN+rVV10", "program": "dft", "energy_above_hull_meV_per_atom": 13, "band_gap_eV": 0.0, "band_gap_with_spin_orbit_eV": 0.0, "magnetic_order": "ferromagnetic"}, "notes_on_the_results": {"notes": ["Neither spin has a gap at the Fermi level in HSE06."]}, "run_times": {"this_property": ["HSE06 single point with band energies, 2 runs (6 atoms, 144 k-points, bands at 5 k-points, spin-polarised): 79 to 84 s each on 16 vCPUs.", "PBEsol+U single point, 2 runs (6 atoms, 36 k-points, spin-polarised): 5 s each on 4 vCPUs (AMD EPYC).", "PBEsol+U search for the lowest filling of the orbitals (6 atoms, 36 k-points, spin-polarised, light settings): 9 s on 4 vCPUs (AMD EPYC).", "Together these used 45 vCPU-minutes."]}}